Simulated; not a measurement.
{"formula": "Sr2OSe", "space_group": "P2_1/c", "property": "relaxed structure and formation energy", "method": {"name": "r²SCAN+rVV10", "program": "dft"}, "notes": ["A learned potential took the relaxation's first steps, and DFT finished it. No distortion of lower symmetry was looked for, except any that an order of spins or orbitals brings, so the crystal may be unstable against one.", "The hull is built from a list of measured and predicted phases of these elements, in the same method. Most of those were relaxed by a learned potential and then loosely by DFT, which in a few left the potential's cell as it was.", "A label such as Sr1 counts that element's sites, in the structure's order.", "The gap in r²SCAN+rVV10 is typically 20 to 30% too narrow, by our tests."], "values": {"formation_energy_eV_per_atom": -2.623, "energy_above_hull_meV_per_atom": 93, "cohesive_energy_eV_per_atom": 4.98, "band_gap_eV": 3.66, "gap_is_direct": true, "least_direct_gap_eV": 3.66, "density_g_per_cm3": 4.63, "volume_Å3_per_atom": 24.24, "magnetic_order": "none", "dimensions_of_bonding": 3, "is_polar": false, "nearest_neighbours_Å": {"Sr–O": 2.42, "Sr–Se": 3.11}, "neighbours": {"Sr1": "3 O (1 at 2.46, 1 at 2.55 and 1 at 2.60 Å), 3 Se (1 at 3.11, 1 at 3.22 and 1 at 3.37 Å) and 1 Sr at 3.31 Å [SrO₃Se₃ octahedron, angles 72 to 120°]", "Sr2": "2 O at 2.42 and 2.52 Å (95° apart) and 4 Se (1 at 3.11, 2 at 3.15 and 1 at 3.17 Å) [SrO₂Se₄ octahedron, angles 76 to 100°]", "O": "5 Sr at 2.42 to 2.60 Å", "Se": "7 Sr at 3.11 to 3.37 Å"}, "lowest_mixture_of_other_formulas": [{"formula": "SrO", "space_group": "Fm-3m", "share_of_atoms": 0.5, "formation_energy_eV_per_atom": -3.043, "structure_is_from": "the Materials Project"}, {"formula": "SrSe", "space_group": "Fm-3m", "share_of_atoms": 0.5, "formation_energy_eV_per_atom": -2.388, "structure_is_from": "the Materials Project"}], "energy_above_that_mixture_meV_per_atom": 93}, "structure": {"cell": {"a": 7.481, "b": 7.934, "c": 6.764, "beta": 104.98}, "sites": [["Sr", "4e", 0.0597, 0.1196, 0.2323], ["Sr", "4e", 0.3691, 0.7497, 0.9668], ["O", "4e", 0.138, 0.6658, 0.6401], ["Se", "4e", 0.3144, 0.0799, 0.6926]], "relaxed_in": "r²SCAN+rVV10", "before_relaxation": {"source": "a calculated one from the Alexandria database", "space_group": "P2_1/c", "cell": {"a": 7.599, "b": 7.991, "c": 6.854, "beta": 105.06}, "sites": [["Sr", "4e", 0.0606, 0.1205, 0.2326], ["Sr", "4e", 0.3681, 0.7497, 0.9679], ["O", "4e", 0.1383, 0.6656, 0.6405], ["Se", "4e", 0.3156, 0.081, 0.6915]]}}, "notes_on_the_results": {"notes": ["Through its 3 O and 3 Se, Sr1 shares a face with 1 Sr, edges with 9 Sr, and corners with 9 Sr (Sr–O/Se–Sr 104 to 169°). Through its 2 O and 4 Se, Sr2 shares faces with 3 Sr, edges with 5 Sr, and corners with 13 Sr (Sr–O/Se–Sr 104 to 169°).", "The formation energy is relative to fcc Sr (ferromagnetic in r²SCAN+rVV10, unlike the real metal; the moments lower that metal by about 8 meV per Sr atom), O₂ molecules and trigonal Se.", "Another structure of this formula, one from Alexandria in space group P4/nmm, lies 21 meV per atom below the crystal. That structure has a formation energy of −2.644 eV per atom and 24.5 Å³ per atom, and is listed with 8 atoms in its primitive cell. On its own mesh of k-points, that structure's gap is 2.8 eV in r²SCAN+rVV10.", "No moments survive from a start with parallel spins.", "The band gap is direct, at Γ."], "on_the_method": {"known_error": "On compounds with a large volume per atom in our tests, it missed measured formation enthalpies by 0.06 eV per atom and volumes by 1.7% on average. Its competing phases and elements may have used any of our builds. Put on one zero, their energies agreed within 0.13 meV per atom in nine of ten, but about one magnetic run in fifty ended in another state."}}, "run_times": {"relaxation_and_ground_state": ["The learned potential PET-MAD, first guess at the structure, which DFT may not use (16 atoms): 13 s on 4 vCPUs (AMD EPYC).", "r²SCAN+rVV10 single point (16 atoms, 24 k-points, spin-polarised): 16 s on 4 vCPUs (AMD EPYC).", "r²SCAN+rVV10 single point (16 atoms, 120 k-points): 10 s on 16 vCPUs (AMD EPYC).", "r²SCAN+rVV10 relaxation (16 atoms, 24 k-points, 5 steps): 8 s on 16 vCPUs (AMD EPYC).", "r²SCAN+rVV10 single point with band energies, 2 runs (16 atoms, 24 k-points): 9 s (bands at 20 k-points) and 14 s (bands at 72 k-points) on 16 vCPUs (AMD EPYC).", "Together these used 13 vCPU-minutes."]}}